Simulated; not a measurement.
{"formula": "Tl3MgCd2F9", "space_group": "P-3m1", "property": "relaxed structure and formation energy", "method": {"name": "r²SCAN", "program": "our DFT code", "known_error": "On oxides and halides in our tests, it missed measured formation enthalpies by 0.07 eV per atom and volumes by 1% on average. Its competing phases and elements may have used any of our builds. Put on one zero, their energies agreed within 0.13 meV per atom in nine of ten, but about one magnetic run in fifty ended in another state."}, "notes": ["A learned potential took the relaxation's first steps, and DFT finished it. No distortion of lower symmetry was looked for, except any that an order of spins or orbitals brings, so the crystal may be unstable against one.", "The values with spin–orbit coupling rest on a further run, with no atom moved. All the others leave it out. In our tests on six compounds, our DFT code and VASP differed by 0.01 eV per atom on average in the coupling's effect on the formation energy.", "The hull is built from a list of measured and predicted phases of these elements, in the same method. Most of those were relaxed by a learned potential and then loosely by DFT, which in a few left the potential's cell as it was.", "Without spin–orbit coupling, which lowers free atoms of Tl, Pb, Bi and Po, the cohesive energy is too high.", "A label such as Tl1 counts that element's sites, in the structure's order.", "The formation energy is relative to hcp Tl, hcp Mg, hcp Cd and F₂ molecules.", "Our list of phases has no other structure of this formula, so none was compared.", "Without spin–orbit coupling, the gap in r²SCAN of a halide of Tl or Pb is typically about 10% too narrow.", "With spin–orbit coupling a gap in r²SCAN is usually too narrow, so it needn't be nearer the real one than the gap without."], "structure": {"cell": {"a": 6.057, "c": 7.425}, "sites": [["Tl", "1a", 0, 0, 0], ["Tl", "2d", "1/3", "2/3", 0.3269], ["Mg", "1b", 0, 0, 0.5], ["Cd", "2d", "1/3", "2/3", 0.8164], ["F", "3e", 0.5, 0, 0], ["F", "6i", 0.1558, 0.8442, 0.6542]], "relaxed_in": "r²SCAN", "before_relaxation": {"source": "a calculated one from the Alexandria database", "space_group": "P-3m1", "cell": {"a": 6.167, "c": 7.563}, "sites": [["Tl", "1a", 0, 0, 0], ["Tl", "2d", "1/3", "2/3", 0.3264], ["Mg", "1b", 0, 0, 0.5], ["Cd", "2d", "1/3", "2/3", 0.8165], ["F", "3e", 0.5, 0, 0], ["F", "6i", 0.156, 0.844, 0.6538]]}}, "values": {"formation_energy_eV_per_atom": -2.536, "energy_above_hull_meV_per_atom": 0, "cohesive_energy_eV_per_atom": 3.74, "band_gap_eV": 4.5, "gap_is_direct": true, "least_direct_gap_eV": 4.5, "density_g_per_cm3": 7.27, "volume_Å3_per_atom": 15.73, "magnetic_order": "none", "formation_energy_with_spin_orbit_eV_per_atom": -2.494, "band_gap_with_spin_orbit_eV": 4.33, "least_direct_gap_with_spin_orbit_eV": 4.33, "dimensions_of_bonding": 3, "is_polar": false, "nearest_neighbours_Å": {"Mg–F": 2.0, "Cd–F": 2.22, "Tl–F": 2.99}, "neighbours": {"Tl1": "12 F (6 at 3.03 and 6 at 3.04 Å) [TlF₁₂ cuboctahedron]", "Tl2": "12 F (3 at 2.99, 6 at 3.03 and 3 at 3.06 Å) [TlF₁₂ cuboctahedron]", "Mg": "6 F at 2.00 Å [MgF₆ octahedron]", "Cd": "6 F at 2.22 Å [CdF₆ octahedron, angles 86 to 93°]", "F1": "2 Cd at 2.22 Å (180° apart) and 4 Tl (2 at 2.99 and 2 at 3.03 Å)", "F2": "1 Mg at 2.00 Å, 1 Cd at 2.22 Å and 4 Tl (2 at 3.03, 1 at 3.04 and 1 at 3.06 Å)"}, "shortest_distances_of_other_pairs_Å": {"Tl–Cd": 3.63, "Tl–Mg": 3.71}, "lowest_mixture_of_other_formulas": [{"formula": "TlCdF3", "space_group": "Pbam", "share_of_atoms": 0.5, "formation_energy_eV_per_atom": -2.26, "structure_is_from": "the Materials Project"}, {"formula": "Tl3Mg2CdF9", "space_group": "P-3m1", "share_of_atoms": 0.5, "formation_energy_eV_per_atom": -2.808, "structure_is_from": "Alexandria"}], "energy_above_that_mixture_meV_per_atom": -2}, "notes_on_the_results": {"notes": ["Through its 12 F, Tl1 shares faces with 6 Tl, 2 Mg and 6 Cd, and corners with 12 Tl. Through its 12 F, Tl2 shares faces with 6 Tl, 3 Mg and 5 Cd, and corners with 12 Tl. Through its 6 F, Mg shares faces with 8 Tl, and corners with 6 Cd. Through its 6 F, Cd shares faces with 8 Tl, and corners with 3 Mg and 3 Cd (Cd–F–Cd 180°).", "The relaxed crystal is itself among the listed phases, one from Alexandria.", "No moments survive from a start with parallel spins.", "The band gap is direct, at L."]}, "run_times": {"relaxation_and_ground_state": ["The learned potential PET-MAD, first guess at the structure, which DFT may not use (15 atoms): 11 s on 4 vCPUs (AMD EPYC).", "Our DFT code, r²SCAN single point, 2 runs (15 atoms, 36 k-points): 7 s (spin-polarised) and 7 s on 4 vCPUs (AMD EPYC).", "Our DFT code, r²SCAN relaxation (15 atoms, 36 k-points, 5 steps): 10 s on 4 vCPUs (AMD EPYC).", "Our DFT code, r²SCAN relaxation (15 atoms, 144 k-points, 2 steps): 5 s on 16 vCPUs (AMD EPYC).", "Our DFT code, r²SCAN single point with band energies, 2 runs (15 atoms, 36 k-points): 6 s (bands at 6 k-points) and 11 s (bands at 38 k-points) on 4 vCPUs (AMD EPYC).", "Our DFT code, r²SCAN+SOC single point with band energies, 2 runs (15 atoms, 36 k-points): 6 s (with a search for the band edges over many further k-points) and 7 s (bands at 8 k-points) on 16 vCPUs.", "Together these used 8.3 vCPU-minutes."]}}